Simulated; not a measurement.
{"formula": "Bi2W2O9", "space_group": "Pbcn", "property": "point defect", "of": {"defect": "W on Bi's site"}, "method": {"name": "r²SCAN supercell at one k-point, searched from several starting structures in PBEsol, relaxed in VASP, given its energies by single points in our DFT code, corrected for its size, and set against HSE06's band edges", "program": "VASP 6.6.1 for the supercells' structures, with our DFT code for their energies, our DFT code for the band edges and the permittivity, and pydefect 0.10.1 for the correction", "known_error": "This sort of defect wasn't checked systematically, but donors' levels deeper than 0.1 eV were 0.4 eV from measured ones on average, and anion vacancies' 0.6 eV; formation energies were 0.5 eV off for Schottky and Frenkel pairs, nearly all in halides, and a like calculation of neutral oxygen vacancies was 0.8 eV off. All those tests but the oxygen vacancies' had VASP's energies for the supercells, and not our DFT code's. The cells weren't relaxed again in our DFT code, which would usually change the energies only slightly. A capture's relaxation and emission peak are more sensitive to that."}, "notes": ["Charges from +3 to +1 were calculated, in a supercell of 208 atoms whose images lie 10.9 Å apart. There, at one mean-value k-point, away from Γ, VASP relaxed nine defect structures with PBEsol, and then, with r²SCAN, the best at each charge that the defect held. A relaxation stops, often at its first step in the second functional, once it is predicted to gain under 4 meV more in the first or 8 meV in the second, and that gain is counted. One that runs out of steps may have up to 50 meV left. The size correction (after Kumagai and Oba) uses a static permittivity of 31 to 56 by axis. Of two sites it is on the one that is lowest at a charge of +3, by 0.03 eV in PBEsol. Its other charges were started only there, and on another site its levels may differ.", "Where W has a partly filled d or f shell, its levels are less sure, since r²SCAN misplaces such a shell.", "Each charge's spin was chosen at a k-point that splits degenerate levels, and in PBEsol unless another came close there, so a higher one may be the true one. Only the nearest neighbours are listed, so longer bonds may be left out. In such a compound of Bi and W, HSE06's gap may be too wide as well as too narrow, and the levels' depths err with it. The edges' error also passes into the formation energies of charged states, and of those with a shallow or localised carrier."], "caution": "Some of these results are doubtful; see the notes after them.", "values": {"host_band_gap_eV": 3.57, "stable_charges": [3, 2, 1], "further_charges_may_be_stable": true, "transition_levels": [{"charges": "+3/+2", "above_valence_band_eV": 2.68, "below_conduction_band_eV": 0.89, "kind": "electron localised at the defect"}, {"charges": "+2/+1", "above_valence_band_eV": null, "below_conduction_band_eV": null}], "formation_energy_with_fermi_level_at_valence_band_top_eV": {"+3": -5.81, "+2": -3.13, "+1": null}, "formation_energy_with_fermi_level_in_mid_gap_eV": -0.46, "growth_for_these_energies": {"favours_the_defect": "most", "chemical_potentials_from_elements_at_0_K_eV": {"W": -1.91, "Bi": 0.0}, "in_equilibrium_with": ["elemental Bi", "solid W₉O₂₆ (structure by analogy)"]}, "opposite_growth": {"chemical_potentials_from_elements_at_0_K_eV": {"W": -6.01, "Bi": -1.99}, "in_equilibrium_with": ["O₂ gas at 1000 K and 1 bar", "solid Bi₂WO₆ from the Materials Project"], "adds_to_formation_energy_eV": 2.11}, "unpaired_electrons": {"+3": 0, "+2": 1}, "capture_of_a_carrier": {"charge_before": 2, "captures": "hole", "zero_phonon_line_eV": 2.68, "relaxation_energy_eV": 0.73, "mean_phonon_energy_meV": 73, "huang_rhys_factor": null, "classical_barrier_to_nonradiative_capture_eV": 1.29, "emission_peak_if_radiative_eV": 1.95, "emission_width_at_300_K_eV": 0.58}}, "structure": {"cell": {"a": 23.836, "b": 5.436, "c": 5.458}, "sites": [["Bi", "8d", 0.1963, 0.2282, 0.1342], ["W", "8d", 0.0764, 0.2543, 0.6666], ["O", "4c", 0, 0.6911, 0.25], ["O", "8d", 0.0655, 0.0424, 0.4254], ["O", "8d", 0.0879, 0.4694, 0.9937], ["O", "8d", 0.1515, 0.1809, 0.7268], ["O", "8d", 0.2498, 0.012, 0.4141]], "relaxed_in": "r²SCAN", "starting_structure": "a measured one from the Crystallography Open Database"}, "ground_state": {"method": "r²SCAN", "program": "our DFT code", "energy_above_hull_meV_per_atom": 0, "magnetic_order": "none"}, "notes_on_the_results": {"notes": ["Aligned by the mean electrostatic potential, HSE06's valence-band top lies 0.51 eV below r²SCAN's, and its conduction-band bottom 0.33 eV above r²SCAN's, whose gap is 2.73 eV with the supercell's settings. These values leave out spin–orbit coupling, which narrows the ground state's gap by 0.09 eV. Unless it is said below, a deep level stays put while those edges move, so its depth changes by that edge's shift.", "The formation energies and levels are from single points in our DFT code with r²SCAN, at the same k-point, on the structures that VASP relaxed: the perfect cell's and the defect's at charges of +3, +2 and +1, and also as the trapped electron distorts it. The elements' energies are our DFT code's too, as the chemical potentials are. The structures, the spins, the orbitals that decide which states count, the band masses and the relaxation that follows a capture are VASP's. So are r²SCAN's own gap and band edges above, and the energy by which the perfect crystal traps a carrier, which therefore compares only roughly with the energies here.", "At the level (+3/+2) the electron is localised on a single W (one with 6 O neighbours). Its energy is taken from the orbital that it fills, in the distorted cell with that orbital empty, since r²SCAN would spread it out, and moves with the conduction-band bottom from r²SCAN to HSE06. The level (+2/+1) isn't given: a further electron may well be held like the one before it, but this method can't show how deeply. It isn't known whether the defect can turn negative.", "At a charge of +3, it has 6 O at 1.81 to 2.06 Å, where Bi had 6 O at 2.18 to 2.52 Å, and lies 0.4 Å off the site, and 3 O atoms have moved 0.6 to 0.8 Å towards the defect's site. At a charge of +2 the defect has the localised electron. 67% of its orbital is on one W. The W's 6 bonds to O, of 1.81 to 2.06 Å, change by between −0.01 and +0.15 Å.", "At a charge of +2 the defect can capture a hole from the valence-band top, which frees 2.68 eV. The atoms then move, by 3.4 amu^½ Å in mass-weighted distance, and give 0.73 eV to phonons, so the emission peaks at 1.95 eV. Of that relaxation, 0.17 eV is the correction for the cell's size, mostly for the ions' polarisation beyond it. The motion and its forces are only those within the cell. By the forces that set off that motion, the phonons' mean energy is 73 meV, and so the Huang–Rhys factor is 10. That makes the band 0.54 eV wide at half its height in the cold, and 0.58 eV at 300 K. The two states' parabolas cross 1.3 eV up, which is the classical barrier to capture without light. Any error in HSE06's gap passes into these energies. Stiff modes rule the phonons' mean energy, and far softer ones the atoms' motion, so that Huang–Rhys factor can't be trusted. This isn't the light of a transition within W's own d or f shells, which wasn't calculated. The hole is taken from its band's edge, though by this method it first traps itself in this crystal, by 0.36 eV, which would lower the zero-phonon line by as much. In our tests in GaN, this method's emission peaks were 0.15 to 0.9 eV too low.", "These further numbers aren't settled. A state at a charge of +1 isn't counted, since this method can't put a further, loosely held electron on the same footing as the trapped first one. If it is counted, then by r²SCAN's own states, at +3, +2 and +1, without the trapped one, the metastable (+2/+1) lies 0.36 eV below the conduction-band bottom, and (+3/+1) lies 0.34 eV below the conduction-band bottom. A carrier in a wide orbital is counted from its band edge there, and moves with it from r²SCAN to HSE06. The energy of so spread an electron depends on the cell. At its one k-point, the perfect crystal's lowest empty level lies 0.06 eV above the conduction-band bottom.", "By this method an electron also traps itself in the perfect crystal, by perhaps 0.19 eV, so no more than the rest of its depth binds it to the defect. Whether a charge more negative than +1 is stable isn't known, since that turns on an energy that this method can't give.", "These numbers aren't settled, and are only for information. With the Fermi level at the valence-band top, the formation energy came out at 0.40 eV or less at a charge of +1 and 3.96 eV or less at 0. A bound isn't a run's energy, but that of the next charge with a weakly bound carrier added.", "O₂ is taken as no richer than at 1000 K and 1 bar, and all else is at 0 K. With the Fermi level less than 1.94 eV above the valence-band top its energy is below zero, so it would form until it had pushed the Fermi level back.", "The remaining notes are on the crystal's structure and ground state.", "The crystal's relaxation began in space group Pna2_1 with 52 atoms in the primitive cell, and ended within 0.03 Å of the higher symmetry of space group Pbcn.", "Without spin–orbit coupling, a wide gap in r²SCAN of an oxide of Bi is typically within about 10% of the measured edge of absorption."]}, "run_times": {"this_property": ["Our DFT code, r²SCAN single point, 5 runs: from 45 s (52 atoms, 18 k-points) to 11 min (208 atoms, 1 k-point, charged cell) on 4 vCPUs, summing to 35 min.", "Our DFT code, r²SCAN single point, 2 runs: 35 s (52 atoms, 50 k-points) and 4.9 min (208 atoms, 1 k-point, spin-polarised, charged cell) on 16 vCPUs.", "Our DFT code, HSE06 single point with band energies (52 atoms, 18 k-points, bands at 4 k-points): 6.8 min on 32 vCPUs (AMD EPYC).", "Our DFT code, r²SCAN single point with band energies (52 atoms, 30 k-points, bands at 4 k-points): 36 s on 16 vCPUs (AMD EPYC).", "Our DFT code, r²SCAN single point with band energies (52 atoms, 30 k-points, bands at 14 k-points): 8.3 min on 4 vCPUs (Intel Xeon).", "Our DFT code, r²SCAN DFPT Γ-point phonons, permittivity and Born charges with their ground state (52 atoms, 24 k-points, further k-points of its own for the field's response): 12 min on 16 vCPUs (AMD EPYC).", "pydefect, finite-size charge corrections, 18 runs: 2 to 14 s each on 4 vCPUs, summing to 97 s.", "Its runs, timed or not, include those on the perfect crystal, and any on an element, but not those behind its hull of competing phases."]}}